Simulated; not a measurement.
{"formula": "P2O3", "space_group": "P2_1/c", "property": "electric field gradients and quadrupole couplings", "method": {"name": "r²SCAN+rVV10", "program": "dft", "known_error": "In our tests on 74 crystals, 83 quadrupole couplings of various elements lay typically 10% from the measured ones, and within 25% four times in five, though small ones can be far off."}, "notes": ["The gradients are for atoms at rest. Vzz is the tensor's principal value of largest size. A coupling is the size of eQVzz/h, for the isotope's tabulated quadrupole moment Q (Stone, IAEA, INDC(NDS)-0833, 2021). A site's number counts its element's sites in the structure's order.", "The remaining notes are on the crystal's structure and ground state.", "The gap in r²SCAN+rVV10 is typically 20 to 30% too narrow, by our tests."], "structure": {"cell": {"a": 7.498, "b": 4.388, "c": 9.955, "beta": 116.11}, "sites": [["P", "4e", 0.017, 0.2131, 0.8609], ["P", "4e", 0.3947, 0.5438, 0.2886], ["O", "4e", 0.0904, 0.0028, 0.2922], ["O", "4e", 0.1889, 0.6554, 0.1433], ["O", "4e", 0.4723, 0.1511, 0.6823]], "relaxed_in": "r²SCAN+rVV10", "starting_structure": "a guess, made by putting other elements into another crystal's structure, and relaxing or resizing it with learned potentials"}, "values": {"sites": {"P1": {"Vzz_1e21_V_per_m2": -16.3, "asymmetry": 0.01}, "P2": {"Vzz_1e21_V_per_m2": -15.7, "asymmetry": 0.08}, "O1": {"Vzz_1e21_V_per_m2": 12.5, "asymmetry": 0.29, "Vzz_axis": "at 24° to its shortest bond (to P)", "isotope": "17O", "quadrupole_coupling_size_MHz": 7.75, "highest_NQR_line_MHz": 2.29}, "O2": {"Vzz_1e21_V_per_m2": 12.2, "asymmetry": 0.38, "Vzz_axis": "at 27° to its shortest bond (to P)", "isotope": "17O", "quadrupole_coupling_size_MHz": 7.55, "highest_NQR_line_MHz": 2.2}, "O3": {"Vzz_1e21_V_per_m2": 12.6, "asymmetry": 0.29, "Vzz_axis": "at 26° to its shortest bond (to P)", "isotope": "17O", "quadrupole_coupling_size_MHz": 7.78, "highest_NQR_line_MHz": 2.3}}}, "ground_state": {"method": "r²SCAN+rVV10", "program": "dft", "energy_above_hull_meV_per_atom": 167, "magnetic_order": "none"}, "notes_on_the_results": {"notes": ["By Löwdin's projections, O1's p orbital along the axis of Vzz holds 1.44 electrons, and the two across it 1.79 each on average; O2's p orbital along the axis of Vzz holds 1.44 electrons, and the two across it 1.79 each on average; O3's p orbital along the axis of Vzz holds 1.44 electrons, and the two across it 1.79 each on average. These counts move charge from anions to cations, so they compare only between sites with like neighbours, and to about 0.03 electron. In our tests such counts followed large changes of a gradient, but not always those of about 10%.", "The remaining notes are on the crystal's structure and ground state.", "The crystal's relaxation began in space group P2_1/c with 40 atoms in the primitive cell, and ended within 0.03 Å of a smaller cell in that group."]}, "run_times": {"this_property": ["r²SCAN+rVV10 single point with electric field gradients (20 atoms, 140 k-points): 12 s on 16 vCPUs (Intel Xeon).", "r²SCAN+rVV10 single point (20 atoms, 140 k-points): 6 s on 16 vCPUs (AMD EPYC).", "Together these used 4.8 vCPU-minutes."]}}